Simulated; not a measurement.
{"formula": "In3GaP4", "space_group": "P-43m", "property": "core-level shift in X-ray photoemission", "of": {"line": "In 3d", "reference": "indium, in space group 139"}, "method": {"name": "r²SCAN without spin–orbit coupling, with a core electron taken out of one atom in a supercell of 32 atoms, and the valence electrons relaxed (ΔSCF). Our own script subtracts the reference crystal's result", "program": "VASP 6.6.1, with our DFT code and pydefect 0.10.1 for a charged supercell's images", "known_error": "In our tests on 31 lines of mostly covalent crystals with a gap and no oxygen or halogen, it missed the measured shifts by 0.3 eV on average, usually too high, and by about 0.9 in diamond, AlN and ZnS, while in ionic oxides most shifts were about 1 eV too high."}, "notes": ["The hole leaves the supercell charged. The screening part includes a correction of +0.23 eV for its periodic images, with the electrons' permittivity of 9.7 that our DFT code gives in r²SCAN.", "Counted from the valence band's top, as the known error's measurements of such crystals are too, a shift tells as much of that top as of the atom's charge. Counted from the Fermi level, as most spectra are, the line would lie higher by up to that top's real distance from the conduction band. The top is r²SCAN's, whose error differs between kinds of state, so a small shift between two crystals with unlike tops may be the functional's.", "A positive shift is a higher binding energy than the reference's. The initial-state part is from the level's depth in the ground state, and the screening part is positive where the hole is screened less well than in the reference. Satellites, vibrations and surfaces are left out.", "The level's depth is from the crystal's own cell, and the screening part from two runs of the supercell with the same settings, with the hole and without. There the hole's atom is a species of its own, and the others may have softer PAW files.", "The reference was calculated at its measured structure.", "The remaining notes are on the crystal's structure and ground state.", "The gap in r²SCAN is typically 20 to 30% too narrow, by our tests."], "structure": {"cell": {"a": 5.792}, "sites": [["In", "3c", 0, 0.5, 0.5], ["Ga", "1a", 0, 0, 0], ["P", "4e", 0.2388, 0.2388, 0.2388]], "relaxed_in": "r²SCAN", "starting_structure": "a calculated one from the Alexandria database"}, "values": {"binding_energy_from_the_valence_band_top_eV": 443.77, "binding_energy_shift_eV": -0.13, "initial_state_part_eV": -0.73, "screening_part_eV": 0.61, "counted_from": "the valence band's top", "reference_counted_from": "the Fermi level"}, "ground_state": {"method": "r²SCAN", "program": "our DFT code", "energy_above_hull_meV_per_atom": 19, "magnetic_order": "none"}, "run_times": {"this_property": ["Our DFT code, r²SCAN DFPT permittivity and Born charges with their ground state (8 atoms, 5×5×5 k-mesh, 8×8×8 k-mesh for the density and further k-points of its own for the field's response): 47 s on 4 vCPUs (AMD EPYC).", "pydefect, image-charge correction: 2 s on 4 vCPUs (AMD EPYC).", "Its runs, timed or not, include those on its reference."]}}